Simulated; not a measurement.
{"formula": "VOF3", "space_group": "P2_1/c", "property": "point defect", "of": {"defect": "Mo on V's site"}, "method": {"name": "r²SCAN+rVV10 supercell at one k-point, searched from several starting structures in PBEsol, corrected for its size, and set against HSE06's band edges", "program": "VASP 6.6.1, with our DFT code for the band edges and the permittivity, and pydefect 0.10.1 for the correction", "known_error": "Twenty donors' levels were 0.15 eV from measured ones on average, but the seven deeper than 0.1 eV were 0.4 off and the worst 1.4; formation energies were 0.5 eV off for Schottky and Frenkel pairs, nearly all in halides, and a like calculation of neutral oxygen vacancies was 0.8 eV off."}, "notes": ["Charges from +1 to −1 were calculated, in a supercell of 80 atoms whose images lie 10.7 Å apart. There, at one mean-value k-point, away from Γ, VASP relaxed ten defect structures with PBEsol, and then, with r²SCAN+rVV10, the best at each charge that the defect held. A relaxation stops, often at its first step in the second functional, once it is predicted to gain under 4 meV more in the first or 8 meV in the second, and that gain is counted. One that runs out of steps may have up to 50 meV left. The size correction (after Kumagai and Oba) uses a static permittivity of 3.7 to 6.4 by axis.", "Each charge's spin was chosen at a k-point that splits degenerate levels, and in PBEsol unless another came close there, so a higher one may be the true one. Only the nearest neighbours are listed, so longer bonds may be left out.", "The remaining notes are on the crystal's structure and ground state.", "In our tests on thirteen oxides of pentavalent V, the gap in r²SCAN was from 13% narrower than the measured one to 30% wider, and more often wider."], "caution": "Some of these results are doubtful; see the notes after them.", "structure": {"cell": {"a": 5.483, "b": 4.991, "c": 9.255, "beta": 91.19}, "sites": [["V", "4e", 0.1746, 0.0836, 0.3758], ["O", "4e", 0.3029, 0.1664, 0.9406], ["F", "4e", 0.0478, 0.2066, 0.2102], ["F", "4e", 0.1537, 0.6365, 0.0458], ["F", "4e", 0.4105, 0.6105, 0.8146]], "relaxed_in": "r²SCAN+rVV10", "starting_structure": "a measured one from the Crystallography Open Database"}, "values": {"stable_charges": null, "transition_levels": null}, "ground_state": {"method": "r²SCAN+rVV10", "program": "our DFT code", "energy_above_hull_meV_per_atom": 0, "magnetic_order": "none"}, "notes_on_the_results": {"notes": ["The band edges are HSE06's, by our DFT code, 5.4 eV apart. Aligned by the mean electrostatic potential, HSE06's valence-band top lies 0.89 eV below r²SCAN+rVV10's, and its conduction-band bottom 0.77 eV above r²SCAN+rVV10's, whose gap is 3.74 eV with the supercell's settings. Unless it is said below, a deep level stays put while those edges move, so its depth changes by that edge's shift.", "The defect's levels aren't settled, since at a charge of −1 a run didn't finish or didn't settle.", "The study goes on without counting those runs of the defect, so none of the numbers below is settled. As the Fermi level rises through the gap, the defect's charge goes from +1 to 0, then −1. (+1/0) lies 3.63 eV above the valence-band top and 1.77 eV below the conduction-band bottom. (0/−1) lies 5.11 eV above the valence-band top and 0.29 eV below the conduction-band bottom. A missing state could only deepen the donor level.", "At a charge of +1, it has 1 O at 1.63 Å and 3 F at 1.80 to 1.93 Å, where V had 1 O at 1.55 Å and 3 F at 1.72 to 1.92 Å. At a charge of 0, with one unpaired electron and 60% of the atoms' spin on one Mo, it has 1 O at 1.63 Å and 2 F at 1.86 to 1.92 Å, where V had 1 O at 1.55 Å and 2 F at 1.72 to 1.78 Å. At a charge of −1, it has 1 O at 1.64 Å and 3 F at 1.84 to 1.97 Å, where V had 1 O at 1.55 Å and 3 F at 1.72 to 1.92 Å.", "Formation energy, not settled: −0.32 eV with the Fermi level in mid-gap (−3.02 eV at the valence-band top and 0.32 eV at the conduction-band bottom), with chemical potentials, counted from the elements at 0 K, of −5.73 eV for Mo and −6.64 eV for V, in equilibrium with solid VF₄, solid MoOF₄ from the Materials Project and solid VOF₂ from our own calculations. By these energies the crystal can't form from F₂ and O₂ at 1000 K and 1 bar (−1.09 eV for F and −1.10 eV for O), so the growth that needs the least of those gases is taken, whether or not it is the best. Where the energy is below zero, the defect would form until it had moved the Fermi level.", "At a charge of 0 the defect can capture a hole from the valence-band top, which frees 3.63 eV. Its luminescence isn't settled, since its levels aren't, so these numbers are only for information. The atoms then move, by 2.2 amu^½ Å in mass-weighted distance, and give 0.73 eV to phonons, so the emission peaks at 2.90 eV. Of that relaxation, 0.31 eV is the correction for the cell's size, mostly for the ions' polarisation beyond it. The motion and its forces are only those within the cell. By the forces that set off that motion, the phonons' mean energy is 69 meV, and so the Huang–Rhys factor is 11. That makes the band 0.53 eV wide at half its height in the cold, and 0.57 eV at 300 K. The two states' parabolas cross 2.9 eV up, which is the classical barrier to capture without light. Any error in HSE06's gap passes into these energies.", "At a charge of −1 at least one starting structure didn't settle, or rearranged the whole cell, and is left out. Where Mo has a partly filled d or f shell, its levels are less sure, since r²SCAN misplaces such a shell. (0/−1) lies inside r²SCAN+rVV10's own conduction band, and is in the gap only if it really stays put while that edge moves to HSE06's."]}, "run_times": {"this_property": ["Our DFT code, r²SCAN single point (20 atoms, 36 k-points): 10 s on 4 vCPUs (AMD EPYC).", "Our DFT code, r²SCAN single point (20 atoms, 150 k-points): 8 s on 16 vCPUs (AMD EPYC).", "Our DFT code, r²SCAN single point with band energies, 2 runs (20 atoms, 36 k-points): 7 s (bands at 46 k-points) and 9 s (bands at 93 k-points) on 16 vCPUs (AMD EPYC).", "Our DFT code, r²SCAN single point with band energies (20 atoms, 72 k-points, bands at 4 k-points): 16 s on 4 vCPUs (AMD EPYC).", "Our DFT code, HSE06 single point with band energies (20 atoms, 24 k-points, bands at 5 k-points): 71 s on 16 vCPUs (AMD EPYC).", "Our DFT code, r²SCAN DFPT Γ-point phonons, permittivity and Born charges with their ground state (20 atoms, 36 k-points, further k-points of its own for the field's response): 46 s on 16 vCPUs (AMD EPYC).", "pydefect, finite-size charge corrections, 9 runs: 2 to 3 s each on 4 vCPUs (AMD EPYC), summing to 21 s.", "Its runs, timed or not, include those on the perfect crystal, and any on an element, but not those behind its hull of competing phases."]}}